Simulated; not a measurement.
{"formula": "TlCoVS3", "space_group": "P2_1/m", "property": "electric field gradients and quadrupole couplings", "method": {"name": "r²SCAN", "program": "dft", "known_error": "In our tests on 74 crystals, none a known magnet or with a U, 83 quadrupole couplings lay typically 10% from the measured ones, but small ones can be far off, and in four salts with nearly degenerate d orbitals Fe's Mössbauer splittings were mostly 1.6 to 3 times too large."}, "notes": ["The gradients are for atoms at rest. Vzz is the tensor's principal value of largest size. A coupling is the size of eQVzz/h, for the isotope's tabulated quadrupole moment Q (Stone, IAEA, INDC(NDS)-0833, 2021). A site's number counts its element's sites in the structure's order.", "Spin–orbit coupling is left out, which can move the gradients at and beside Tl. In our tests it moved some heavy elements' by next to nothing, and Bi's in Bi₂Se₃ by over half.", "We haven't compared a gradient at Tl with measurement, so the known error doesn't cover it.", "The gradients are those of the magnetic state, whose order, uneven filling of the orbitals or slight distortion can give a site a gradient or an asymmetry that the structure's symmetry forbids. Where it makes a site's atoms differ, the largest is given. An NQR line leaves out the hyperfine field of that order, which would split it.", "The remaining notes are on the crystal's structure and ground state.", "r²SCAN's large moments can open a gap in a chalcogenide or pnictide of Fe, Co or Ni that is really a metal, as FeSe is, though a real gap may also be over twice as wide.", "r²SCAN can choose the wrong magnetic order, or give one to a crystal that really has none."], "caution": "Some of these results are doubtful; see the notes after them.", "values": {"sites": {"Tl": {"Vzz_1e21_V_per_m2": 14.1, "asymmetry": 0.61}, "Co": {"Vzz_1e21_V_per_m2": -4.4, "asymmetry": 0.31, "isotope": "59Co", "quadrupole_coupling_size_MHz": 44.7, "highest_NQR_line_MHz": 9.49}, "V": {"Vzz_1e21_V_per_m2": 3.54, "asymmetry": 0.45, "Vzz_axis": "towards a neighbouring S", "isotope": "51V", "quadrupole_coupling_size_MHz": 4.46, "highest_NQR_line_MHz": 0.935}, "S1": {"Vzz_1e21_V_per_m2": 3.76, "asymmetry": 0.3, "isotope": "33S", "quadrupole_coupling_size_MHz": 6.31, "highest_NQR_line_MHz": 3.2}, "S2": {"Vzz_1e21_V_per_m2": -3.17, "asymmetry": 0.85, "isotope": "33S", "quadrupole_coupling_size_MHz": 5.31, "highest_NQR_line_MHz": 2.96}, "S3": {"Vzz_1e21_V_per_m2": 0.9, "asymmetry": 0.18, "isotope": "33S", "quadrupole_coupling_size_MHz": 1.51, "highest_NQR_line_MHz": 0.761}}}, "structure": {"cell": {"a": 7.859, "b": 3.568, "c": 9.551, "beta": 112.79}, "sites": [["Tl", "2e", 0.0208, 0.25, 0.2314], ["Co", "2e", 0.4501, 0.25, 0.8825], ["V", "2e", 0.541, 0.25, 0.3409], ["S", "2e", 0.2464, 0.25, 0.6482], ["S", "2e", 0.3526, 0.25, 0.0769], ["S", "2e", 0.6538, 0.25, 0.6191]], "relaxed_in": "r²SCAN", "starting_structure": "a calculated one from the Alexandria database"}, "ground_state": {"method": "r²SCAN", "program": "dft", "energy_above_hull_meV_per_atom": 28, "magnetic_order": "antiferromagnetic"}, "notes_on_the_results": {"notes": ["By Löwdin's projections, V's d orbitals hold 3.71 electrons, and dxy + dx²−y² − (dxz + dyz)/2 − dz² is +0.22, with z along the axis of Vzz. These counts move charge from anions to cations, so they compare only between sites with like neighbours, and to about 0.03 electron. A positive imbalance makes Vzz more positive, but uneven p orbitals, which aren't counted, often outweigh it.", "Where the asymmetry is near 1, Vzz's sign and axis say little."]}, "run_times": {"this_property": ["r²SCAN single point with electric field gradients (24 atoms, 216 k-points, spin-polarised): 2.5 min on 16 vCPUs (Intel Xeon).", "r²SCAN single point (24 atoms, 216 k-points, spin-polarised): 3.4 min on 16 vCPUs (Intel Xeon).", "Together these used 95 vCPU-minutes."]}}